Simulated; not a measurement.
{"formula": "RbAsO2", "space_group": "Pbcm", "property": "spin–orbit splittings at the band edges", "method": {"name": "r²SCAN with spin–orbit coupling", "program": "dft", "known_error": "In our tests on 11 semiconductors with no atom heavier than tellurium, r²SCAN's split-off energies were typically 5% under the measured ones (in Carrier and Wei, arXiv:cond-mat/0403409), while its gaps are usually too narrow, and its spin splittings have had only one test against measurement (Sakano et al., arXiv:1205.3005)."}, "notes": ["The bands, and so the gap, were made self-consistent with spin–orbit coupling, with no atom moved.", "The crystal has an inversion, which with time reversal keeps every level twofold, so no band's spins are split.", "Coordinates of k are in the reciprocal axes of the conventional cell.", "The remaining notes are on the crystal's structure and ground state.", "The gap in r²SCAN is typically 20 to 30% too narrow, by our tests."], "structure": {"cell": {"a": 7.433, "b": 7.807, "c": 5.486}, "sites": [["Rb", "4d", 0.139, 0.1011, 0.25], ["As", "4d", 0.3494, 0.6357, 0.25], ["O", "4c", 0.7688, 0.25, 0], ["O", "4d", 0.2236, 0.4558, 0.25]], "relaxed_in": "r²SCAN", "starting_structure": "a measured one from the Crystallography Open Database"}, "values": {"r²SCAN_gap_without_the_coupling_eV": 4.31, "r²SCAN_gap_with_the_coupling_eV": 4.31, "valence_top_at": "zone-boundary point k = (0.5, 0, 0.5)", "conduction_bottom_at": "near k = (0.02, 0, 0.5)", "valence_spin_splitting_meV": 0, "valence_spin_splitting_coefficient_α_eV_Å": 0, "conduction_spin_splitting_meV": 0, "conduction_spin_splitting_coefficient_α_eV_Å": 0}, "ground_state": {"method": "r²SCAN", "program": "dft", "energy_above_hull_meV_per_atom": 0, "magnetic_order": "none"}, "notes_on_the_results": {"notes": ["Without the coupling, neither edge is a threefold level that lies clear of the other bands, so no split-off energy is given."]}, "run_times": {"this_property": ["r²SCAN+SOC single point with band energies (16 atoms, 45 k-points, with a search for the band edges over many further k-points): 30 s on 16 vCPUs (AMD EPYC)."]}}